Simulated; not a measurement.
{"formula": "C2H4O2", "space_group": "Pna2_1", "property": "lattice thermal conductivity", "of": {"temperature_K": 600}, "method": {"name": "the phonons' Boltzmann equation with three-phonon, four-phonon and isotope scattering, and wave-like tunnelling between branches, on forces from r²SCAN+rVV10", "program": "The DFT code, phono3py 4.13 and FourPhonon 1.3, with our own scripts for the force constants", "known_error": "In our tests near 300 K, some in PBEsol, crystals that were too anharmonic for this method or had imaginary modes came out at 0.3 to 4 times the measured value."}, "notes": ["An element's sites are numbered in the order in which the structure lists them.", "Wavevectors q are in the reciprocal axes of the conventional cell.", "The remaining notes are on the crystal's structure and ground state.", "In a crystal of molecules, the gap in r²SCAN+rVV10 was typically 35 to 45% narrower than by G₀W₀ in our tests."], "caution": "Some of these results are doubtful; see the notes after them.", "values": {"conductivity_W_per_m_K": null}, "structure": {"cell": {"a": 13.144, "b": 3.784, "c": 5.61}, "sites": [["C", "4a", 0.0899, 0.1118, 0], ["C", "4a", 0.164, 0.1929, 0.1932], ["H", "4a", 0.0279, -0.0458, 0.0742], ["H", "4a", 0.0562, 0.3556, 0.9333], ["H", "4a", 0.1271, -0.0332, 0.8574], ["H", "4a", 0.1809, 0.4456, 0.4869], ["O", "4a", 0.1263, 0.3891, 0.3654], ["O", "4a", 0.2475, 0.5874, 0.6992]], "relaxed_in": "r²SCAN+rVV10", "starting_structure": "a measured one from the Crystallography Open Database"}, "ground_state": {"method": "r²SCAN+rVV10", "program": "dft", "energy_above_hull_meV_per_atom": 109, "magnetic_order": "none"}, "notes_on_the_results": {"notes": ["The conductivity isn't settled, since at 600 K the calculated widths of its phonons are on average 83.0% of their frequencies, counting none as over 100%, and we trust this perturbation theory only up to 8%. Without four-phonon scattering, whose calculated rates are unsure once they are so high, the mean width would be 23.4%. The fitted force constants give no imaginary phonon.", "Much of the heat would pass by tunnelling between modes, which this method overestimates in a crystal of weakly bound layers, chains or molecules. The solution itself came to 4.04 W/(m K), as a mean over directions. That and the figures below may be far off, and count as no values. In our tests, crystals that were too anharmonic mostly came out at 0.4 to 0.9 times their measured conductivities, but CuI at 4 times. The force constants were fitted to the forces in 70 randomly displaced supercells, with Born charges found by perturbation theory with r²SCAN.", "By direction, the solution came to 4.91 W/(m K) along a, 3.33 along b and 3.87 along c. The lowest isn't settled, since much of it is tunnelling between modes, which this method overestimates across weakly bound layers or chains. The middle principal value, 3.87, may be too high, since 100% of it is tunnelling between modes, which this method overestimates across weakly bound chains or molecules.", "The heat capacity is 2.87 MJ/(m³ K). In displacements as large as classical thermal motion's, the cubic forces are 20% of the harmonic ones. The strongest bonds set that figure, which says little of a loosely held atom. Over all the modes, most of which carry little heat, the phonons' widths are on average 83.0% of their frequencies, and would be 23.4% without four-phonon scattering. Four-phonon collisions make 82% of the scattering of those that carry the heat.", "Half of the heat is carried by phonons below 74 cm⁻¹, and nine tenths below 1693, in a spectrum that reaches 3170 and whose widest gap runs from 1764 to 2813. Half is carried by free paths of over 0.10 nm, in modes that hold 0.82% of the heat capacity. Half is carried by phonons that are faster than 1.9 km/s, and half by those that live longer than 0.08 ps. These medians follow whichever modes still carry the heat, so more scattering can raise them.", "By frequency, in steps of 200 cm⁻¹ from zero, the shares of the heat are 51, 3, 9, 2, 9, 3, 2, 0 and 20%, with 2% above 1800. By branch, counted from the lowest at each wavevector, the first 6 carry 8, 20, 5, 2, 14 and 1%, and the other 90 together 51%.", "These are the 8 modes with the largest shares of the heat on this mesh of 189 wavevectors, each with its number of equivalent wavevectors, its frequency, speed and lifetime, and their joint share: branch 2 at q = (0, 0, 1/7), ×2, 22 cm⁻¹, 2.4 km/s, 0.41 ps, 9.7%; branch 5 at q = (1/3, 1/9, 0), ×4, 49 cm⁻¹, 2.5 km/s, 0.15 ps, 7.3%; branch 5 at q = (1/3, 0, 1/7), ×4, 48 cm⁻¹, 3.0 km/s, 0.08 ps, 4.9%; branch 2 at q = (1/3, 0, 0), ×2, 21 cm⁻¹, 2.3 km/s, 0.20 ps, 4.6%; branch 1 at q = (1/3, 0, 1/7), ×4, 22 cm⁻¹, 1.8 km/s, 0.14 ps, 3.5%; branch 2 at q = (1/3, 0, 1/7), ×4, 23 cm⁻¹, 1.8 km/s, 0.12 ps, 2.8%; branch 3 at q = (0, 1/9, 1/7), ×4, 40 cm⁻¹, 1.9 km/s, 0.08 ps, 2.2%; branch 78 at q = (1/3, 2/9, 2/7), ×8, 1680 cm⁻¹, 3.2 km/s, 0.05 ps, 1.6%. The modes nearest Γ also stand for the longer waves that the mesh misses, so their shares, and those of the lowest frequencies, depend on the mesh. The four-phonon rates are sampled at random, so the lifetime and share of a mode that is scattered mostly that way can be far off.", "It would be 3% higher without four-phonon scattering, the same with one isotope of each element, and the same by relaxation times. Tunnelling between modes gives 100% of it, or 4.0 W/(m K), which is left out of the shares of the heat above. In grains of 100 nm, whose walls scatter every phonon, it is 4.04 W/(m K), or 100% as much. That includes 4.0 W/(m K) of tunnelling, which was calculated again with the walls' scattering added to the modes' widths. Of the heat in those grains, tunnelling aside, half is carried below 74 cm⁻¹ and nine tenths below 1693, and the lowest three branches carry 33%. Tunnelling isn't calculated again for the mean values without four-phonon scattering and with one isotope of each element, but is held at 4.0 W/(m K).", "By the fitted force constants, the lowest optical mode at Γ is 43 cm⁻¹, moving the atoms mostly along b, with 60% of its kinetic energy on O (37% on O2 and 23% on O1) and 35% on C (20% on C2 and 15% on C1); and the lowest mode of the waves that double the cell, at q = (1/2, 0, 0), is 24 cm⁻¹, moving the atoms mostly along b, with 54% of its kinetic energy on O (27% on O2 and 27% on O1) and 39% on C (20% on C1 and 20% on C2). Under 40 cm⁻¹ the fit can be off by tens of cm⁻¹, and can hide a weak instability. A mode can be low because its atoms are heavy, so these shares needn't show which atom is held most loosely.", "At 600 K its phonons are strongly damped. Heat then also shifts their frequencies, which is left out, and can change the value by a third or more. The widths and the four-phonon share may be too high, and the conductivity too low, since the crystal has stiff bonds, with phonons up to 3170 cm⁻¹, and where such bonds swing, as in a molecular ion, this method can overstate four-phonon scattering. Hydrogen's zero-point motion is large, and its effect on the force constants is left out. In our test, r²SCAN gave LiH 1.5 times its measured conductivity, and NaH 3 times a pressed pellet's.", "In its harmonic spectrum, by frozen waves, a mode at Γ or on the zone's boundary is too soft, beside the calculation's noise, to be sure of its frequency or that it's real.", "The remaining notes are on the crystal's structure and ground state.", "Its volume ends 6% smaller than in the measured structure from which it began. The calculation leaves out thermal and zero-point expansion."]}, "run_times": {"this_property": ["Drawing of randomly displaced supercells: 4 s on 4 vCPUs (AMD EPYC).", "r²SCAN+rVV10 single point, 74 runs: from 3 s (128 atoms, 2 k-points) to 22 s (160 atoms, 3 k-points) on 16 vCPUs, summing to 11 min.", "r²SCAN DFPT permittivity and Born charges with their ground state (32 atoms, 32 k-points, further k-points of its own for the field's response): 7 s on 16 vCPUs (AMD EPYC).", "phono3py and FourPhonon, phonon Boltzmann transport with three-phonon scattering and randomly sampled four-phonon processes, after a fit of force constants to given forces (32 atoms, 189 three-phonon q-points): 11 min on 16 vCPUs (AMD EPYC).", "Together these used 5.9 vCPU-hours."]}}